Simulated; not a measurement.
{"formula": "NdPSe4", "space_group": "P-1", "property": "refractive index and optical absorption", "method": {"name": "r²SCAN+rVV10 by independent particles, moved to HSE06's gap, without excitons, local fields, phonons or spin–orbit coupling", "program": "our DFT code", "known_error": "We have no test with 4f electrons held in the core, and in our tests on 54 other crystals with direct gaps over 1.2 eV, it missed the refractive index measured below the gap by 3% on average."}, "notes": ["Local fields would lower the index and the absorption most for light polarised perpendicular to its layers. In our tests on four layered semiconductors, that index less the one within the layers was 0.2 to 0.6 too high, so a large birefringence may be half the real one, and a small one many times too small or of the wrong sign. The 4f electrons of Nd are held in the core, so every transition from or to them is missing, and the real crystal can absorb light below these onsets.", "The onsets share the error of HSE06's gap. In our tests on six semiconductors with 4f electrons in the core, HSE06's gap was narrower than the measured one, mostly an edge of absorption, by 0.35 eV on average and by up to 0.6.", "Coordinates of k are in the reciprocal axes of the conventional cell.", "The remaining notes are on the crystal's structure and ground state.", "Nd is calculated as trivalent, with its 4f electrons held in the core, so their moment and levels are left out. Its PAW file is pslibrary's, regenerated with an added f projector that was set by agreement with VASP.", "The gap in r²SCAN+rVV10 is typically 20 to 30% too narrow, by our tests."], "caution": "Some of these results are doubtful; see the notes after them.", "structure": {"cell": {"a": 6.77, "b": 6.847, "c": 7.293, "alpha": 87.55, "beta": 86.97, "gamma": 86.23}, "sites": [["Nd", "2i", 0.2092, 0.2245, 0.0638], ["P", "2i", 0.2997, 0.7563, 0.7884], ["Se", "2i", 0.0954, 0.0162, 0.7325], ["Se", "2i", 0.1091, 0.5113, 0.7465], ["Se", "2i", 0.3658, 0.7604, 0.0856], ["Se", "2i", 0.4371, 0.2553, 0.392]], "relaxed_in": "r²SCAN+rVV10", "starting_structure": "a calculated one from the Open Quantum Materials Database"}, "values": {"refractive_index_at_long_wavelengths": 2.53, "electronic_permittivity": 6.41, "refractive_index_at_589_nm": 2.75, "refractive_index_at_589_nm_by_polarisation": {"at 14° from c": 2.63, "at 5° from b": 2.78, "at 19° from a": 2.85}, "birefringence_at_long_wavelengths": 0.177, "birefringence_at_589_nm": 0.225, "abbe_number": null, "onset_of_direct_absorption_at_1_per_μm_eV": 2.48, "onset_above_band_gap_eV": 0.46, "onset_of_direct_absorption_at_10_per_μm_eV": 3.09, "direct_absorption_at_589_nm_per_μm": 0.41, "efficiency_of_an_ideal_solar_cell_0.5_μm_thick_by_direct_absorption_percent": 13.6}, "ground_state": {"method": "r²SCAN+rVV10", "program": "our DFT code", "energy_above_hull_meV_per_atom": 26, "magnetic_order_without_4f_moments": "none"}, "notes_on_the_results": {"notes": ["Every transition is moved up by 0.53 eV, which makes the least direct gap 2.05 eV, as in HSE06. The band gap in HSE06 is 2.02 eV, and without phonons nothing is absorbed between the two.", "The transition across r²SCAN+rVV10's least direct gap, at a point near k = (0.11, 0, 0.42), is weak: its Kane energy 2|p|²/m is 0.09 eV, as a mean over polarisations. The first transition at that point whose mean Kane energy is 1 eV or more lies 2.04 eV higher.", "Direct absorption that is under 1 per μm, but can still matter in a thick piece, begins at the least direct gap of 2.05 eV.", "Some polarisation reaches 1 per μm at 2.09 eV, and at 2.68 eV all of them do, a spread of 0.59 eV. The first polarisation lies at 35° from b and the last at 6° from c, 73° apart. In between, the strongest absorption falls back to 1.0 per μm, at 2.38 eV.", "Up to 9 eV, the mean ε₂, smoothed by 0.1 eV, has a peak of 9.3 at 6.7 eV.", "Light of 589 nm lies above the direct gap, so the index there is the real part of a complex one, which we haven't tested and which can change fast with the wavelength. The mean index rises by 0.2023 from 656 to 486 nm, for an Abbe number of 8.7, which doesn't count, since the crystal absorbs at or near those wavelengths.", "Sunlight (AM1.5G) offers 14.1 mA/cm² above the band gap of 2.02 eV, of which a film 500 nm thick on a mirror, with no reflection at its front, absorbs 8.6. With only the radiative loss of a perfect absorber with that gap, a film's efficiency would be 13.6%.", "The remaining notes are on the crystal's structure and ground state.", "The crystal lies 26 meV per atom above another structure of this formula, one built by analogy with a form of NdPS₄, in space group I4_1/acd."]}, "run_times": {"this_property": ["Our DFT code, HSE06 single point with band energies (12 atoms, 48 k-points, bands at 8 k-points): 5.3 min on 32 vCPUs (Intel Xeon).", "Our DFT code, r²SCAN+rVV10 single point with independent-particle optics (12 atoms, 48 k-points, 150 bands, k·p interpolation between the k-points): 2.1 min on 4 vCPUs (Intel Xeon).", "Our DFT code, r²SCAN+rVV10 single point with independent-particle optics (12 atoms, 48 k-points, 1 k-point for the optics, 33 empty bands): 23 s on 16 vCPUs (Intel Xeon).", "Together these used 3.1 vCPU-hours."]}}